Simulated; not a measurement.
{"formula": "KIn2AlCl6", "space_group": "P-3m1", "property": "spin–orbit splittings at the band edges", "method": {"name": "r²SCAN with spin–orbit coupling", "program": "dft", "known_error": "In our tests on 11 semiconductors with no atom heavier than tellurium, r²SCAN's split-off energies were typically 5% under the measured ones (in Carrier and Wei, arXiv:cond-mat/0403409), while its gaps are usually too narrow, and its spin splittings have had only one test against measurement (Sakano et al., arXiv:1205.3005)."}, "notes": ["The bands, and so the gap, were made self-consistent with spin–orbit coupling, with no atom moved.", "The crystal has an inversion, which with time reversal keeps every level twofold, so no band's spins are split.", "The remaining notes are on the crystal's structure and ground state.", "The gap of a halide in r²SCAN+rVV10 is typically 25 to 35% too narrow, by our tests."], "structure": {"cell": {"a": 6.919, "c": 7.556}, "sites": [["K", "1a", 0, 0, 0], ["In", "2d", "1/3", "2/3", 0.3858], ["Al", "1b", 0, 0, 0.5], ["Cl", "6i", 0.1596, 0.8404, 0.6774]], "relaxed_in": "r²SCAN+rVV10", "starting_structure": "a calculated one from the Alexandria database"}, "values": {"r²SCAN_gap_without_the_coupling_eV": 4.06, "r²SCAN_gap_with_the_coupling_eV": 4.03, "valence_top_at": "M", "conduction_bottom_at": "M", "valence_spin_splitting_meV": 0, "valence_spin_splitting_coefficient_α_eV_Å": 0, "conduction_spin_splitting_meV": 0, "conduction_spin_splitting_coefficient_α_eV_Å": 0}, "ground_state": {"method": "r²SCAN+rVV10", "program": "dft", "energy_above_hull_meV_per_atom": 66, "magnetic_order": "none"}, "notes_on_the_results": {"notes": ["Without the coupling, neither edge is a threefold level that lies clear of the other bands, so no split-off energy is given."]}, "run_times": {"this_property": ["r²SCAN single point, 2 runs (10 atoms): 10 s (144 k-points) and 11 s (36 k-points) on 4 vCPUs (Intel Xeon).", "r²SCAN single point with band energies, 2 runs (10 atoms, 36 k-points): 9 s (bands at 5 k-points) and 12 s (bands at 39 k-points) on 4 vCPUs (Intel Xeon).", "r²SCAN+SOC single point with band energies (10 atoms, 36 k-points, with a search for the band edges over many further k-points): 11 s on 16 vCPUs (Intel Xeon).", "Together these used 5.7 vCPU-minutes."]}}